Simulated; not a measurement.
{"property": "capture of carriers at a defect's level", "host": "β-Ga₂O₃", "formula": "Ga2O3", "space_group": "C2/m", "defect": "N on a site of O next to an interstitial Li", "symbol": "N_O–Li_i", "level": "(+1/0)", "lies_on": "site 3 of O's 3 kinds (3 Ga at a mean 1.87 Å in the crystal)", "method": "Every value is calculated by DFT, and not measured, in our plane-wave PAW DFT code. Each is under its method's name: the screened hybrid HSE06; DD-r²SCAN, which is r²SCAN with a share of 1/ε∞ = 0.265 of unscreened exact exchange; the middle-range hybrid HISS; or plain r²SCAN, whose gap is too narrow. The cell has 170 sites, on r²SCAN's lattice, with one mean-value k-point and smooth cutoffs centred on 510 eV (HSE06 and HISS) and 540 eV (DD-r²SCAN and r²SCAN). Each charge's start came from a search of many sites, shapes and spins in r²SCAN and HSE06, on an earlier build. HSE06 relaxed those starts. To find two states that a downhill path joins, one charge's structure is then given the other charge and relaxed. Each method relaxed both states at those spins, and followed each along the line through the minima, with closed shells kept unpolarised. Lower electronic states were searched for at both minima's structures, and not at the other points. The points take a looser SCF tolerance than the default, which moved a test's energy by under 0.2 meV. Where the carrier leaves its orbital on the defect, the difference of the two curves is extended as a straight line. Levels have Kumagai and Oba's correction (Phys. Rev. B 89, 195205), and count from that method's own band edges. The ions beyond the cell are added, as a second vibration that a point charge displaces, to the relaxation energies, Huang–Rhys factors, light, barriers and cross-sections. Cross-sections follow Alkauskas, Yan and Van de Walle (Phys. Rev. B 90, 075202), on each method's anharmonic curves. All take HSE06's electron–phonon coupling with the bands within 26 meV of the edge, uncorrected for the cell's charge, and a point charge's Sommerfeld factor at HSE06's harmonic mean mass. That analysis is by our own code. There is no spin–orbit coupling, dispersion term, vibrational entropy or narrowing of the gap by vibrations.", "lab_check": {"result": "This kind missed most of the marks that were set before it was compared with measurements. Only its levels passed. The figures are HSE06's, mostly for Si, Ge and GaN, and no gate oxide or silicon nitride was checked.", "levels": "Passed in HSE06 and DD-r²SCAN, and missed in the other two. 55 of 57 were found, and missed by 0.13 eV on average (10% of the gap), and by up to 0.67. DD-r²SCAN's missed by 0.13, HISS's by 0.18 and r²SCAN's by 0.28. Differences within a host missed by 0.14 eV, which is 90% of their mean size, though those over 0.2 eV had the right sign in 93% of pairs. The only three in oxides (Ga₂O₃ and ZnO) were all about 0.4 eV too shallow (34 to 71% of their depth). HSE06's gaps of GaN and AlN are 8% too narrow, and the other hybrids' 5 to 16% too wide. Oxides' gaps may be further off.", "relaxation_energies": "Missed. 20 were too large by 0.17 eV on average (53% of the measured mean), as an offset and not a factor, and the other hybrids' were larger still. In GaN about 0.07 eV of that comes from how the measured ones are defined. Changes within a host were good to 28%, and those over 0.1 eV had the right sign in 96% of pairs. Ten phonon energies were 37% too low, largely as they leave out the ions beyond the cell.", "light": "Missed. All 16 energies were too low, by 0.45 eV on average (17%; DD-r²SCAN's missed by 12% and HISS's by 11%) and by up to 1.3 in ZnO, though changes over 0.2 eV within a host all had the right sign. Ten widths in GaN were within 11% on average, but their order was unreliable.", "cross_sections": "Missed badly. 30 of 44 got a value. The 16 that release under three times their relaxation energy were off by a median factor of 10, and by up to 10⁵. The other 14 were off by a median factor of about 6,000, and by up to 10¹⁰ or more, nearly all too low, as were all 7 at attractive centres.", "barriers": "Missed. The cross-sections' own had a value for only 11, which missed by 0.02 eV on average, or as much as their size. Of the 16 classical barriers on the curves, 8 were under 0.1 eV, and the rest were 0.12 to 2.3 eV. So a high barrier or a small cross-section here doesn't show that the real capture is slow."}, "known_error": "A random sample, of 69 levels of 25 defects, was repeated in HSE06 in a cell about twice as large, at one k-point. In gaps over 2 eV the levels moved by 0.3% of the gap on average, the relaxation energies by 1.5% of their mean and the barriers by 5% of theirs. In narrower gaps those were 1.3%, 7% and 27%, the last mostly in a few cases. Cross-sections typically moved under twofold, but at worst by over 10⁵ (in Ge). By the later, fuller set of those repeats, about one in nine distances between the minima, and one in seven Huang–Rhys factors, moved by 10% or more. Searching 26 crossings in all coordinates changed their barriers by about 20% of their mean, and lowered 5 by over 0.1 eV. In a small cell, VASP's HSE06 repeated 172 sums of the two relaxation energies to 0.3% of their mean in the wider gaps, and to 0.5% in the narrower. In one more it ended in another electronic state, and was 55% higher. A barrier that rests on an extended curve is rough. Searching 61 defects again, with three times the random moves, found a lower state at 7 of their 183 stable charges (4%).", "definitions": "Q is the mass-weighted distance along the straight line from the higher charge's minimum (x = 0) to the lower's (x = 1). A charge's relaxation energy is its energy at the other's structure above its own minimum. Its phonon energy is from the cell's curvature along Q about that minimum, and its Huang–Rhys factor counts the phonons in its relaxation. A barrier on the curves is the least classical energy at which the two states meet, with the carrier at its band's edge. Tunnelling or a crossing off the line can make a real activation energy far lower, and a repulsive centre's field adds to it. Marcus's is (released − λ)²/4λ, for the mean relaxation energy λ, where the two are within twofold. A capture is inverted if it releases more than the final charge's relaxation energy. Light's energies are vertical ones, between the level and that band's edge. They're given where they lie in the gap and both charges keep the carrier on the defect, and don't show that it glows. A width is at half height, for a Gaussian. It takes one vibration along the line for all those in the cell, and so is narrower than they would give wherever soft and stiff ones both take part. A cross-section is for direct capture by many phonons alone, into one final structure, and is the coefficient over √(3kT/m), with the density-of-states mass. It leaves out capture through excited or hydrogen-like states, other vibrations, Auger capture and light, so a real one can be far larger. The carrier is taken to be in its band, though many oxides trap holes by themselves. A host's atom between the sites, with an empty site beside it, has sometimes just swung aside by about 1 Å, with its bonds whole. A small v is a vacancy.", "notes_with_values_in_HSE06_unless_they_name_another_method": ["In this host HSE06 traps a hole with no defect, about 0.24 eV from its band's edge. So a defect binds one only by as much as its level is deeper than that.", "Some of these results are doubtful; see the notes after them."], "band_gap_eV": {"HSE06": 4.21, "DD-r²SCAN": 5.54, "HISS": 5.39, "r²SCAN": 3.02}, "level_above_valence_band_eV": {"HSE06": 2.66, "DD-r²SCAN": 3.53, "HISS": 3.39, "r²SCAN": 1.86}, "distance_between_the_minima_u½Å": {"HSE06": 2.0, "DD-r²SCAN": 2.01, "HISS": 2.05, "r²SCAN": 1.95}, "longest_move_of_an_atom_Å": {"HSE06": 0.19, "DD-r²SCAN": 0.18, "HISS": 0.17, "r²SCAN": 0.2}, "part_of_each_relaxation_energy_from_ions_beyond_the_cell_eV": 0.3, "states": [{"charge": 1, "net_spin_μB": 1, "structure_in_HSE06": "One Li lies between the sites, with 4 O at 1.74 to 2.24 Å and 3 Ga at 2.30 to 2.61 Å. One N lies on a 3-fold site of O, with 3 Ga at 1.89 to 1.95 Å. Those two atoms are 4.63 Å apart.", "relaxation_energy_eV": {"HSE06": 1.09, "DD-r²SCAN": 1.15, "HISS": 1.18, "r²SCAN": 1.01}, "phonon_energy_meV": {"HSE06": 40, "DD-r²SCAN": 41, "HISS": 41, "r²SCAN": 40}, "Huang_Rhys_factor": {"HSE06": 23.0, "DD-r²SCAN": 24.0, "HISS": 25.0, "r²SCAN": 22.0}}, {"charge": 0, "net_spin_μB": 0, "structure_in_HSE06": "One Li lies between the sites, with 4 O at 1.73 to 2.26 Å and 3 Ga at 2.32 to 2.58 Å. One N lies on a 3-fold site of O, with 3 Ga at 1.81 to 1.84 Å. Those two atoms are 4.65 Å apart.", "relaxation_energy_eV": {"HSE06": 1.12, "DD-r²SCAN": 1.18, "HISS": 1.21, "r²SCAN": 1.04}, "phonon_energy_meV": {"HSE06": 43, "DD-r²SCAN": 44, "HISS": 44, "r²SCAN": 42}, "Huang_Rhys_factor": {"HSE06": 23.0, "DD-r²SCAN": 24.0, "HISS": 25.0, "r²SCAN": 21.0}}], "electron_capture": {"reaction": "N_O–Li_i(+1) + e⁻ → N_O–Li_i(0)", "centre": "attractive", "energy_released_eV": {"HSE06": 1.55, "DD-r²SCAN": 2.01, "HISS": 2.0, "r²SCAN": 1.16}, "barrier_on_the_curves_eV": {"HSE06": 0.04, "r²SCAN": 0.0}, "Marcus's_barrier_eV": {"HSE06": 0.04, "DD-r²SCAN": 0.15, "HISS": 0.14, "r²SCAN": 0.0}, "emitted_light_eV": {"HSE06": 0.43, "DD-r²SCAN": 0.83, "HISS": 0.79, "r²SCAN": 0.12}, "its_width_at_0_K_eV": {"DD-r²SCAN": 0.58, "HISS": 0.59}, "absorbed_light_that_frees_the_carrier_eV": {"HSE06": 2.64, "DD-r²SCAN": 3.15, "HISS": 3.17, "r²SCAN": 2.17}, "doubts_on_the_cross_section": "An attractive centre often captures much faster through its hydrogen-like states.", "direct_multiphonon_cross_section_at_300_K_cm²": {"HSE06": 5.9e-17, "DD-r²SCAN": 4.7e-18, "HISS": 7.2e-18, "r²SCAN": 1.4e-16}, "its_range_among_the_hybrids_in_decades": 1.1, "in_HSE06": {"coupling_eV_per_u½Å": 0.002, "coupling_taken_at": "N_O–Li_i(0)", "Sommerfeld_factor_at_300_K": 7.7, "coefficient_at_300_K_cm³_per_s": 1.3e-09, "cross_section_cm²": {"150 K": 9.5e-17, "450 K": 4.6e-17}, "its_activation_energy_near_300_K_eV": -0.02}}, "hole_capture": {"reaction": "N_O–Li_i(0) + h⁺ → N_O–Li_i(+1)", "centre": "neutral", "energy_released_eV": {"HSE06": 2.66, "DD-r²SCAN": 3.53, "HISS": 3.39, "r²SCAN": 1.86}, "Marcus's_barrier_eV": {"HSE06": 0.54, "DD-r²SCAN": 1.21, "HISS": 1.02, "r²SCAN": 0.17}, "emitted_light_eV": {"HSE06": 1.57, "DD-r²SCAN": 2.39, "HISS": 2.22, "r²SCAN": 0.85}, "its_width_at_0_K_eV": {"HSE06": 0.55, "DD-r²SCAN": 0.57, "HISS": 0.58, "r²SCAN": 0.53}, "absorbed_light_that_frees_the_carrier_eV": {"HSE06": 3.78, "DD-r²SCAN": 4.71, "HISS": 4.6, "r²SCAN": 2.9}, "direct_multiphonon_cross_section_at_300_K_cm²": {"HSE06": 6.4e-21, "DD-r²SCAN": "under 1e-24", "HISS": "under 1e-24", "r²SCAN": 2.7e-17}, "in_HSE06": {"coupling_eV_per_u½Å": 0.011, "coupling_taken_at": "N_O–Li_i(+1)", "Sommerfeld_factor_at_300_K": 1.0, "coefficient_at_300_K_cm³_per_s": 3.9e-14, "cross_section_cm²": {"150 K": 1.5e-21, "450 K": 3.8e-20}, "its_activation_energy_near_300_K_eV": 0.09}}, "agreement_between_methods": {"the_level_lies": {"in the gap's upper half": "HSE06, DD-r²SCAN, HISS and r²SCAN"}, "the_lower_barrier_on_the_curves_is": {"the electron's": "HSE06, DD-r²SCAN, HISS and r²SCAN"}, "the_electron's_capture_is": {"inverted": "HSE06, DD-r²SCAN, HISS and r²SCAN"}, "the_hole's_capture_is": {"inverted": "HSE06, DD-r²SCAN, HISS and r²SCAN"}, "range_of_λ_among_the_hybrids_as_percent_of_its_mean": 7}, "atoms_in_HSE06": {"orbital_that_takes_the_carrier": "By Löwdin's projections at x = 0.5 and one k-point, which can make like atoms differ, it has 77% on N1 (mostly p), and 1% on the half of the atoms that is furthest from the defect.", "bonds_and_near_distances_that_change_most_Å_from_+1_to_0": ["Ga3–N1 1.954 → 1.844", "Ga1–N1 1.886 → 1.807", "Ga3–O6 2.130 → 2.210", "Ga2–N1 1.888 → 1.809", "O7–Ga3 2.101 → 2.156", "Ga2–O9 1.869 → 1.915"], "columns": "atom | place at x = 0, in Å from the defect's middle | move to x = 1, in Å | moments at x = 0 and 1, in μB | Bader charges likewise", "nearest_atoms": ["Li1 | 1.62 -1.53 -0.63 | 0.01 -0.04 -0.02 | 0.00 0.00 | 0.87 0.87", "N1 | -1.62 1.53 0.63 | 0.03 0.00 0.02 | 0.78 0.00 | -1.17 -1.67", "O1 | 3.19 -1.50 -1.37 | 0.01 -0.01 -0.01 | 0.00 0.00 | -1.40 -1.40", "O2 | 0.56 -2.97 -0.25 | 0.00 -0.02 0.00 | 0.00 0.00 | -1.38 -1.39", "O3 | 0.59 -0.06 -0.25 | 0.05 -0.03 -0.01 | 0.01 0.00 | -1.38 -1.39", "Ga1 | -2.69 0.01 0.32 | 0.08 0.06 0.02 | 0.03 0.00 | 1.92 1.89", "Ga2 | -2.64 3.09 0.33 | 0.08 -0.07 0.02 | 0.03 0.00 | 1.92 1.89", "Ga3 | 0.31 1.54 0.92 | -0.07 0.01 -0.04 | 0.02 0.00 | 2.00 1.97", "O4 | 2.19 -1.51 1.54 | 0.01 -0.02 0.00 | 0.00 0.00 | -1.37 -1.37", "Ga4 | 0.09 -1.50 1.09 | 0.01 0.01 0.00 | 0.00 0.00 | 2.02 2.02", "Ga5 | 3.73 -1.50 0.44 | 0.00 0.00 0.00 | 0.00 0.00 | 1.95 1.95", "O5 | -2.20 1.55 3.26 | -0.04 0.00 0.18 | 0.05 0.00 | -1.32 -1.34", "O6 | 0.11 -0.02 2.37 | 0.01 -0.04 0.03 | 0.00 0.00 | -1.34 -1.35", "O7 | 0.13 3.07 2.35 | 0.01 0.04 0.02 | 0.00 0.00 | -1.34 -1.35", "O8 | -0.87 1.58 -2.21 | 0.03 0.00 -0.10 | 0.02 0.00 | -1.33 -1.33", "O9 | -3.98 3.08 1.63 | 0.00 0.01 0.00 | 0.00 0.00 | -1.34 -1.35"]}, "curves_in_HSE06": {"columns": "x | Q in u½Å | the cell's energy in eV above its own minimum, of N_O–Li_i(+1) | of N_O–Li_i(0). Brackets mark a point that the curve leaves out, as one charge's electrons are changing their state there or before it, and a dash one that wasn't obtained.", "points": ["-1.84 | -3.68 | 2.596 | (5.330)", "-1.35 | -2.69 | 1.398 | (3.940)", "-0.88 | -1.76 | 0.598 | 2.705", "-0.42 | -0.84 | 0.139 | 1.627", "0.00 | 0.00 | 0.000 | 0.827", "0.25 | 0.50 | 0.049 | 0.472", "0.50 | 1.00 | 0.197 | 0.212", "0.75 | 1.50 | 0.445 | 0.054", "1.00 | 2.00 | 0.794 | 0.000", "1.40 | 2.81 | 1.577 | 0.145", "1.82 | 3.64 | 2.657 | 0.609", "2.66 | 5.32 | (5.292) | 2.613"]}, "host_crystal": {"primitive_cell_Å": ["0.0000 3.0398 0.0000", "-1.3888 0.0000 5.6410", "6.1283 -1.5199 0.0022"], "supercell_matrix": [[-2, -2, -1], [-4, 1, 0], [1, -1, -2]], "nearest_image_Å": 12.6, "means_over_directions_in_r²SCAN": {"optical_permittivity": 3.78, "static_permittivity": 11.0, "mean_longitudinal_optical_phonon_meV": 80}, "masses_of_one_band_and_valley_in_HSE06": {"electron": {"density_of_states": 0.27, "harmonic_mean": 0.27}, "hole": {"density_of_states": 3.7, "harmonic_mean": 3.6}}}, "notes_on_the_results": {"notes_with_values_in_HSE06_unless_they_name_another_method": ["This N_O–Li_i(0) lies 0.72 eV above the lowest that was found at that charge, which lies on site 2 of O's 3 kinds (4 Ga at a mean 2.01 Å in the crystal). The level between the two charges' lowest states, which needs a change of site, is at 1.94 eV from the valence band's edge."]}, "run_times": ["HSE06 relaxation and search for lower electronic states in our DFT code, 4 runs (171 atoms): 24 to 76 s each on one H100.", "HSE06 in our DFT code: both charges' relaxations, the points of both curves, and the searches for lower electronic states (171 atoms): 226 s on one H100.", "HSE06 relaxation of the perfect supercell, and band edges in the primitive cell, in our DFT code (170 atoms): 19 s on one H200.", "HSE06 electron–phonon couplings with the band edges in our DFT code (171 atoms): 172 s on one H100.", "DD-r²SCAN in our DFT code: both charges' relaxations, the points of both curves, and the searches for lower electronic states (171 atoms): 257 s on one H100.", "DD-r²SCAN relaxation of the perfect supercell, and band edges in the primitive cell, in our DFT code (170 atoms): 17 s on one H200.", "HISS in our DFT code: both charges' relaxations, the points of both curves, and the searches for lower electronic states (171 atoms): 289 s on one H100.", "HISS relaxation of the perfect supercell, and band edges in the primitive cell, in our DFT code (170 atoms): 51 s on one H200.", "r²SCAN in our DFT code: both charges' relaxations, the points of both curves, and the searches for lower electronic states (171 atoms): 1,739 s on 32 vCPUs (Intel Xeon Platinum 8259CL).", "r²SCAN relaxation of the perfect supercell, and band edges in the primitive cell, in our DFT code (170 atoms): 20 s on 32 vCPUs (AMD EPYC)."]}